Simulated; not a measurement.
{"formula": "Ba3Ag3Zn", "space_group": "C2/m", "property": "relaxed structure and formation energy", "method": {"name": "r²SCAN", "program": "dft", "known_error": "On alloys and other crystals with few anions or none in our tests, it missed measured formation enthalpies by 0.05 eV per atom and volumes by 1.5% on average. Its competing phases and elements may have used any of our builds. Put on one zero, their energies agreed within 0.13 meV per atom in nine of ten, but about one magnetic run in fifty ended in another state."}, "notes": ["A learned potential took the relaxation's first steps, and DFT finished it. No distortion of lower symmetry was looked for, except any that an order of spins or orbitals brings, so the crystal may be unstable against one.", "The hull is built from a list of measured and predicted phases of these elements, in the same method. Most of those were relaxed by a learned potential and then loosely by DFT, which in a few left the potential's cell as it was.", "In our tests the cohesive energies of 22 transition metals missed by 0.4 eV per atom on average, and a compound carries its elements' errors in proportion.", "The states at the Fermi level are averaged over about 0.1 eV.", "A label such as Ba1 counts that element's sites, in the structure's order.", "The formation energy is relative to bcc Ba, fcc Ag and hcp Zn.", "Our list of phases has no other structure of this formula, so none was compared."], "values": {"formation_energy_eV_per_atom": -0.253, "energy_above_hull_meV_per_atom": 15, "cohesive_energy_eV_per_atom": 2.57, "band_gap_eV": 0.0, "states_at_fermi_level_per_eV_per_atom": 0.64, "unenhanced_sommerfeld_coefficient_mJ_per_K2_per_mol_of_atoms": 1.5, "density_g_per_cm3": 5.72, "volume_Å3_per_atom": 33.2, "magnetic_order": "none", "dimensions_of_bonding": 3, "is_polar": false, "nearest_neighbours_Å": {"Ag–Zn": 2.69, "Ag–Ag": 2.87, "Ba–Ag": 3.4}, "neighbours": {"Ba1": "6 Ag (3 at 3.40, 2 at 3.52 and 1 at 3.72 Å), 2 Zn at 3.47 Å and 6 Ba at 4.23 to 4.50 Å", "Ba2": "7 Ag at 3.44 to 3.67 Å and 6 Ba (2 at 4.23, 2 at 4.35 and 2 at 4.41 Å)", "Ba3": "7 Ag at 3.49 to 3.64 Å and 4 Zn (2 at 3.52, 1 at 3.54 and 1 at 3.59 Å)", "Ag1": "2 Zn at 2.69 Å, 1 Ag at 2.87 Å and 6 Ba at 3.40 to 3.63 Å", "Ag2": "1 Zn at 2.79 Å, 1 Ag at 3.00 Å (Zn–Ag–Ag 114°) and 7 Ba at 3.40 to 3.72 Å", "Ag3": "2 Ag at 2.98 and 3.00 Å (116° apart) and 7 Ba at 3.44 to 3.67 Å", "Zn": "3 Ag (2 at 2.69 and 1 at 2.79 Å) and 6 Ba at 3.47 to 3.59 Å"}, "lowest_mixture_of_other_formulas": [{"formula": "BaAg", "space_group": "Pnma", "share_of_atoms": 0.743, "formation_energy_eV_per_atom": -0.267, "structure_is_from": "the Materials Project"}, {"formula": "BaZn5", "space_group": "Cmcm", "share_of_atoms": 0.171, "formation_energy_eV_per_atom": -0.26, "structure_is_from": "the Materials Project"}, {"formula": "BaAg2", "space_group": "P6/mmm", "share_of_atoms": 0.086, "formation_energy_eV_per_atom": -0.291, "structure_is_from": "the Materials Project"}], "energy_above_that_mixture_meV_per_atom": 15}, "structure": {"cell": {"a": 12.367, "b": 4.68, "c": 17.042, "beta": 109.53}, "sites": [["Ba", "4i", 0.0348, 0, 0.2697], ["Ba", "4i", 0.1737, 0, 0.578], ["Ba", "4i", 0.3244, 0, 0.9002], ["Ag", "4i", 0.0617, 0, 0.942], ["Ag", "4i", 0.3319, 0, 0.2618], ["Ag", "4i", 0.4698, 0, 0.5775], ["Zn", "4i", 0.3953, 0, 0.1195]], "relaxed_in": "r²SCAN", "before_relaxation": {"source": "a calculated one from the Alexandria database", "space_group": "C2/m", "cell": {"a": 12.434, "b": 4.749, "c": 17.098, "beta": 110.08}, "sites": [["Ba", "4i", 0.0321, 0, 0.2691], ["Ba", "4i", 0.1753, 0, 0.578], ["Ba", "4i", 0.3286, 0, 0.8984], ["Ag", "4i", 0.0674, 0, 0.9445], ["Ag", "4i", 0.3269, 0, 0.2622], ["Ag", "4i", 0.4694, 0, 0.5778], ["Zn", "4i", 0.3874, 0, 0.1171]]}}, "notes_on_the_results": {"notes": ["The BaAg₂ in the mixture lies 7 meV per atom below a measured form, which is in space group Imma (COD 2009180).", "The relaxed crystal is itself among the listed phases, one from Alexandria.", "No lower state came from starting with parallel or opposed spins."]}, "run_times": {"relaxation_and_ground_state": ["The learned potential PET-MAD, first guess at the structure, which DFT may not use (14 atoms): 10 s on 4 vCPUs (AMD EPYC).", "r²SCAN single point, 13 runs: from 16 s (14 atoms, 96 k-points, light settings) to 8.6 min (28 atoms, 48 k-points, spin-polarised, light settings) on 4 vCPUs, summing to 20 min.", "r²SCAN relaxation (14 atoms, 108 k-points, 5 steps): 27 s on 16 vCPUs (AMD EPYC).", "r²SCAN single point with band energies (14 atoms, 120 k-points, bands at 138 k-points): 74 s on 4 vCPUs (AMD EPYC 9R45).", "Together these used 94 vCPU-minutes."]}}